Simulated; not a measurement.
{"material": "amorphous Hf₈₆La₁₄ oxide", "nominal_atomic_percent": {"Hf": 29.35, "La": 4.78, "O": 65.87}, "how_its_cells_were_made": "The learned potential PET-MAD-S 1.6 cooled 6 melts of about 99 atoms (starting temperature 4300 to 4500 K) at 95 to 98 K/ps, with its pressure corrected to DFT's, to 45% of their starting temperature, and then to 300 K in a few ps. VASP, in r²SCAN+rVV10 without spin, then relaxed each glass's atoms and volume at 0 K. Springs kept the hot anions from pairing. So fast a quench leaves more disorder than a real glass has, and the composition may really crystallise or unmix.", "cell": "Number 5 of 6. One cell's values scatter about the glass's.", "atoms_in_the_cell": {"Hf": 29, "La": 6, "O": 67}, "structure": {"method": "A learned potential's quench, last relaxed in r²SCAN+rVV10 by our DFT code.", "cubic_cell_side_angstrom": 11.004, "positions_angstrom": {"Hf": [[8.37, 5.93, 3.41], [3.08, 3.7, 9.99], [10.12, 8.33, 2.14], [6.35, 9.86, 6.22], [6.12, 4.43, 9.0], [7.4, 10.88, 3.32], [8.33, 6.76, 10.6], [1.23, 10.88, 3.38], [7.9, 1.65, 8.5], [5.89, 9.86, 10.43], [3.68, 1.69, 4.67], [6.41, 2.9, 3.5], [4.42, 1.54, 8.07], [5.47, 5.19, 1.35], [4.22, 4.32, 6.17], [5.36, 7.44, 4.04], [2.52, 0.26, 10.79], [4.37, 10.06, 2.59], [10.19, 10.92, 6.0], [1.55, 5.86, 7.61], [2.42, 5.74, 4.08], [2.73, 3.39, 2.18], [0.3, 5.46, 0.97], [10.9, 7.74, 5.64], [5.29, 7.28, 7.8], [0.38, 8.36, 9.57], [8.53, 9.05, 8.39], [5.54, 1.7, 0.58], [8.81, 3.49, 0.5]], "La": [[3.04, 7.43, 0.69], [8.33, 5.68, 6.88], [0.41, 1.98, 8.51], [9.63, 0.17, 0.37], [2.66, 9.39, 6.42], [10.29, 3.04, 3.72]], "O": [[8.48, 7.06, 1.66], [3.43, 5.45, 2.21], [1.79, 7.3, 5.17], [7.17, 6.89, 4.68], [7.07, 0.7, 10.23], [1.09, 4.55, 2.98], [0.59, 9.57, 4.87], [8.84, 4.57, 4.83], [1.02, 7.99, 7.65], [9.28, 2.21, 9.94], [5.23, 2.96, 10.13], [5.25, 1.07, 3.42], [2.19, 4.85, 5.99], [4.53, 0.35, 9.97], [10.09, 10.02, 9.21], [5.93, 9.53, 4.0], [7.2, 2.51, 1.3], [6.19, 2.32, 7.82], [1.97, 1.83, 3.33], [9.97, 2.22, 1.53], [4.85, 8.35, 6.03], [1.69, 4.11, 0.49], [1.96, 9.37, 10.21], [4.49, 9.18, 0.7], [6.09, 10.82, 1.48], [0.9, 0.18, 7.0], [4.15, 3.86, 8.19], [10.65, 0.82, 4.28], [7.13, 8.17, 7.11], [3.64, 8.28, 3.14], [5.48, 2.99, 5.24], [0.86, 7.09, 2.01], [4.28, 5.32, 10.63], [4.9, 3.27, 2.0], [1.2, 6.62, 10.28], [3.08, 10.71, 4.39], [6.69, 6.44, 9.15], [9.67, 9.03, 6.63], [3.27, 2.24, 6.5], [9.35, 7.24, 8.82], [9.43, 1.43, 7.15], [7.6, 8.77, 10.26], [4.71, 0.02, 6.73], [9.88, 7.31, 3.97], [8.7, 9.88, 2.32], [5.86, 5.31, 7.06], [10.71, 5.97, 6.61], [4.34, 5.93, 4.83], [5.66, 6.98, 2.06], [7.98, 10.55, 5.21], [8.0, 1.77, 3.7], [6.78, 4.76, 2.91], [3.3, 2.12, 0.62], [10.1, 8.1, 0.16], [9.6, 4.7, 2.11], [5.0, 8.83, 8.95], [3.42, 6.58, 7.75], [3.35, 3.66, 4.16], [9.75, 5.2, 10.67], [2.68, 1.78, 9.16], [0.7, 0.9, 10.57], [1.5, 4.22, 8.75], [0.23, 10.0, 1.92], [7.96, 3.91, 8.47], [2.7, 10.81, 1.77], [7.13, 4.94, 0.08], [7.36, 10.68, 7.85]]}}, "density": {"method": "The volume that VASP's r²SCAN+rVV10 gave after the learned potential's quench.", "known_error": "It was 4% from the measured density (root mean square) in 45 oxide glasses and dense films.", "g_per_cm3": 8.82}, "thermal_conductivity": {"method": "Calculated by the harmonic theory of Allen and Feldman, in r²SCAN+rVV10 without spin, by our plane-wave PAW DFT code. That relaxed the cell's atoms again at its volume, to 0.003 eV/Å, and found its force constants by perturbation theory, at 500 eV and Γ. They were interpolated to 4×4×4 wavevectors, with the long-ranged forces of the Born charges. A mode's diffusivity sums its couplings to the others by the heat flux, and we gave that sum's delta function a Gaussian's standard deviation of 1.1 meV, which is four spacings of the lower half of the modes. The modes have Bose–Einstein statistics, and the structure is frozen at every temperature. Anharmonicity, the long free paths of sound waves, any electrons' heat and a film's interfaces are left out.", "known_error": "It usually reads low, and it failed its check on films. For about 55 bulk oxide glasses at room temperature, it gave a median 0.8 of the measured value, and 0.65 to 1.1 for eight in ten. About a quarter of those were measured as diffusivities, which we multiplied by our own heat capacities. For 19 oxide and nitride films the median was 0.8 too, but that range was 0.5 to 1.6, and it predicted the changes between one laboratory's films no better than assuming none. In–Zn and In–Ga–Zn oxides read 0.45 to 0.75, and no oxide of Hf or Zr could be checked. Other temperatures are nearly unchecked, and the cold values can be much lower still, as Si₃N₄'s was at 100 K.", "cautions": ["Some of these results are doubtful; see the notes after them."], "at_300_k_w_per_m_k": 0.85, "along_x_y_and_z_at_300_k_w_per_m_k": [0.84, 0.87, 0.84], "by_temperature_w_per_m_k": {"100 K": 0.445, "150 K": 0.597, "200 K": 0.711, "250 K": 0.792, "300 K": 0.85, "400 K": 0.922, "500 K": 0.961, "600 K": 0.985}, "notes_on_the_results": {"cautions": ["In this cell, some interpolated modes away from Γ are imaginary, and are left out."]}}, "dielectric_response": {"method": "Perturbation theory in r²SCAN+rVV10 by our DFT code, on a shifted 2×2×2 mesh, with the ions' part from the harmonic modes at Γ. One soft mode can dominate that part in a cell.", "known_error": "These weren't themselves checked against measurements. In 356 oxide cells both constants were a median 2% above those of a method in VASP, whose static constant erred by about 25% against measured oxides. That one was 1.6 to 1.8 times too high for five of nine films with much La or Zr, and only 0.4 to 0.6 of the four highest measured constants, those of Nb₂O₅, SrTa₂O₆, LaLuO₃ and a bismuth borate.", "electronic_dielectric_constant": 4.33, "static_dielectric_constant": 23.3, "mean_born_charges_e": {"Hf": 4.91, "La": 4.3, "O": -2.51}}, "run_times": ["r²SCAN+rVV10 relaxation, perturbation theory with a field and Allen–Feldman sums in our DFT code (102 atoms): 880 s on 16 vCPUs (AMD EPYC)."]}